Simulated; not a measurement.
{"formula": "TaWO4", "space_group": "Cmmm", "property": "surface energy and band edges", "of": {"face": "(1 0 0)", "termination": "O, with TaWO2 at 1.43 Å beneath it as cut"}, "method": {"name": "r²SCAN+U (U = 3 eV on W) on a slab, with HSE06 for the band edges that are marked so", "program": "dft"}, "notes": ["The cut breaks 9.4 Ta–O (1.96 Å) bonds per nm², for the two new faces together.", "With a U, the d or f electrons at a face may have several states, and no other was sought.", "The slab is bare and stoichiometric. A learned potential (PET-OMat) chose its cut and starting positions, from which r²SCAN+U relaxed it, with its middle held.", "The values leave out spin–orbit coupling.", "The remaining notes are on the crystal's structure and ground state.", "The gap in r²SCAN+U may be too narrow, but a U on Mo or W can also open a gap in a crystal that is really a metal.", "The magnetic orders were compared without spin–orbit coupling, which is strong on W, and can change which is lowest.", "r²SCAN+U can choose the wrong magnetic order, or give one to a crystal that really has none."], "caution": "Some of these results are doubtful; see the notes after them.", "values": {"surface_energy_J_per_m2": null, "ionisation_energy_eV": null, "electron_affinity_eV": null}, "structure": {"cell": {"a": 6.777, "b": 6.823, "c": 3.116}, "sites": [["Ta", "2a", 0, 0, 0], ["W", "2c", 0.5, 0, 0.5], ["O", "4g", 0.2888, 0, 0], ["O", "4j", 0, 0.1869, 0.5]], "relaxed_in": "r²SCAN+U (U = 3 eV on W)", "starting_structure": "a calculated one from the Alexandria database", "slab": {"atoms": 72, "thickness_A": 20.3, "surface_cell": {"a": 6.23, "b": 6.82, "gamma": 90.0}}}, "ground_state": {"method": "r²SCAN+U", "program": "dft", "energy_above_hull_meV_per_atom": 76, "magnetic_order": "antiferromagnetic"}, "notes_on_the_results": {"notes": ["The slab, or the cell that it's set against, may not have kept the crystal's state of spins and orbitals, since the slab has under a quarter of that cell's gap. So its figures are unreliable, and none is given as a value.", "The remaining notes are on the crystal's structure and ground state.", "The lowest calculated mixture of competing phases rests on the fitted energy of W, with which that metal's compounds are usually off by 0.1 eV for each of its atoms, and seldom by over 0.3. Alloys and other metal-rich compounds of W are left out in r²SCAN+U, and one of them might lower the mixture.", "A U works against bonds between atoms of Mo or W, and favours moments in their place. In this crystal, atoms of Mo or W have moments, and their polyhedra share edges or faces. Not all such neighbours really bond. But if these do, their moments, their couplings and the gap may be false, and a form with shorter bonds may be more stable. An oxide may also seem much more stable than it is: of 36 with such moments, the U lowered the energy above the hull in 28, and by over 100 meV per atom in 11."], "on_the_method": {"known_error": "None applies, since it gives no value."}}, "run_times": {"this_property": ["The learned potential PET-OMat, first guess at the structure, which DFT may not use (12 atoms): 7 s on 4 vCPUs (AMD EPYC).", "The learned potential PET-OMat, screening and relaxations of candidate slabs, 3 runs (at most 96 atoms): from 69 s (1 face) to 8.7 min (13 faces) on 16 vCPUs, summing to 11 min.", "r²SCAN+U relaxation in a fixed cell, 7 runs (spin-polarised, cell with vacuum): from 71 s (48 atoms, 10 k-points, 7 steps) to 5.5 min (72 atoms, 36 k-points, 7 steps) on 16 vCPUs (Intel Xeon), summing to 17 min.", "r²SCAN+U single point, 10 runs (spin-polarised): from 30 s (48 atoms, 9 k-points, cell with vacuum) to 4.0 min (72 atoms, 72 k-points, cell with vacuum) on 16 vCPUs (Intel Xeon), summing to 18 min.", "r²SCAN+U single point, 2 runs (12 atoms, spin-polarised): 38 s (250 k-points) and 78 s (234 k-points) on 4 vCPUs (Intel Xeon).", "r²SCAN+U single point with band energies, 2 runs (72 atoms, spin-polarised, cell with vacuum): 99 s (25 k-points, bands at 16 k-points) and 4.8 min (18 k-points, bands at 22 k-points) on 16 vCPUs (Intel Xeon).", "r²SCAN+U single point with band energies, 2 runs (12 atoms, bands at 1 k-point, spin-polarised): 17 s (54 k-points) and 31 s (180 k-points) on 4 vCPUs (Intel Xeon).", "HSE06 single point with band energies (12 atoms, 54 k-points, bands at 8 k-points, spin-polarised): 63 s on 16 vCPUs (Intel Xeon).", "PBEsol+U single point (12 atoms, 3×3×3 k-mesh, spin-polarised): 9 s on 4 vCPUs (Intel Xeon).", "HSE06 single point, 4 runs (spin-polarised): from 40 s (12 atoms, 54 k-points) to 14 min (48 atoms, 12 k-points, cell with vacuum) on 16 vCPUs (Intel Xeon), summing to 29 min.", "Together these used 22 vCPU-hours.", "These runs were for 3 cuts of its faces together."]}}